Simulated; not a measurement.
{"formula": "HgZn3Se4", "space_group": "Pmn2_1", "property": "point defect", "of": {"defect": "Se on Zn's site", "site": ["Zn", "2a", 0, 0.8261, 0.4948]}, "method": {"name": "r²SCAN+rVV10 supercell at one k-point, searched from several starting structures in PBEsol, corrected for its size, and set against HSE06's band edges", "program": "VASP 6.6.1, with our DFT code for the band edges and the permittivity, and pydefect 0.10.1 for the correction", "known_error": "This sort of defect wasn't checked systematically, but donors' levels deeper than 0.1 eV were 0.4 eV from measured ones on average, and anion vacancies' 0.6 eV; formation energies were 0.5 eV off for Schottky and Frenkel pairs, nearly all in halides, and a like calculation of neutral oxygen vacancies was 0.8 eV off."}, "notes": ["Charges from +4 to −2 were calculated, in a supercell of 48 atoms whose images lie 9.7 Å apart. There, at one mean-value k-point, away from Γ, VASP relaxed 28 defect structures with PBEsol, and then, with r²SCAN+rVV10, the best at each charge that the defect held. A relaxation stops, often at its first step in the second functional, once it is predicted to gain under 4 meV more in the first or 8 meV in the second, and that gain is counted. One that runs out of steps may have up to 50 meV left. The size correction (after Kumagai and Oba) uses a static permittivity of 10.9 to 11.7 by axis. Of two sites it is on the one that is lowest at a charge of +4, by 0.09 eV in PBEsol. Its other charges were started only there, and on another site its levels may differ.", "The remaining notes are on the crystal's structure and ground state.", "Without spin–orbit coupling, a narrow gap in r²SCAN+rVV10 of a compound of Sb, Te, Hg or Tl can be too wide as well as too narrow."], "caution": "Some of these results are doubtful; see the notes after them.", "structure": {"cell": {"a": 8.127, "b": 7.031, "c": 6.69}, "sites": [["Hg", "2a", 0, 0.1651, 0], ["Zn", "2a", 0, 0.8261, 0.4948], ["Zn", "4b", 0.2495, 0.3357, 0.4927], ["Se", "2a", 0, 0.161, 0.3953], ["Se", "2a", 0, 0.8109, 0.86], ["Se", "4b", 0.2364, 0.6579, 0.3583]], "relaxed_in": "r²SCAN+rVV10", "starting_structure": "a calculated one from the Alexandria database"}, "values": {"host_band_gap_eV": 1.69, "stable_charges": [2, 1, 0, -2], "transition_levels": [{"charges": "+2/+1", "above_valence_band_eV": 0.2, "below_conduction_band_eV": 1.49}, {"charges": "+1/0", "above_valence_band_eV": 0.43, "below_conduction_band_eV": 1.26}, {"charges": "0/-2", "above_valence_band_eV": 1.34, "below_conduction_band_eV": 0.35}], "formation_energy_with_fermi_level_at_valence_band_top_eV": {"+2": 0.9, "+1": 1.1, "0": 1.53, "-1": 2.98, "-2": 4.2}, "formation_energy_with_fermi_level_in_mid_gap_eV": 1.53, "growth_for_these_energies": {"favours_the_defect": "most", "chemical_potentials_from_elements_at_0_K_eV": {"Se": 0.0, "Zn": -1.66}, "in_equilibrium_with": ["the phases into which the crystal would decompose, in its place", "elemental Se", "solid ZnSe from the Materials Project"]}, "opposite_growth": {"chemical_potentials_from_elements_at_0_K_eV": {"Se": -0.51, "Zn": -1.15}, "in_equilibrium_with": ["the phases into which the crystal would decompose, in its place", "elemental Hg", "solid HgSe from the Materials Project", "solid ZnSe from the Materials Project"], "adds_to_formation_energy_eV": 1.01}, "unpaired_electrons": {"+2": 0, "+1": 1, "0": 0, "-2": 0}, "capture_of_a_carrier": {"charge_before": -2, "captures": "hole", "zero_phonon_line_eV": 1.23, "relaxation_energy_eV": 0.36, "mean_phonon_energy_meV": 14, "huang_rhys_factor": 25.3, "classical_barrier_to_nonradiative_capture_eV": 0.53, "emission_peak_if_radiative_eV": 0.87, "emission_width_at_300_K_eV": 0.32}}, "ground_state": {"method": "r²SCAN+rVV10", "program": "our DFT code", "energy_above_hull_meV_per_atom": 15, "magnetic_order": "none"}, "notes_on_the_results": {"notes": ["Aligned by the mean electrostatic potential, HSE06's valence-band top lies 0.30 eV below r²SCAN+rVV10's, and its conduction-band bottom 0.28 eV above r²SCAN+rVV10's, whose gap is 1.12 eV with the supercell's settings. These values leave out spin–orbit coupling, which narrows the ground state's gap by 0.10 eV. Unless it is said below, a deep level stays put while those edges move, so its depth changes by that edge's shift.", "The level (0/−2) takes more than one electron at once (negative U), and there the charge −1 lies 0.11 eV higher.", "At a charge of +2, it has 4 Se at 2.53 to 2.61 Å, where Zn had 4 Se at 2.44 Å. At a charge of +1, with one unpaired electron and 77% of the atoms' spin on two Se, it has 4 Se at 2.52 to 2.97 Å, where Zn had 4 Se at 2.44 Å, and lies 0.5 Å off the site. At a charge of 0, it has 3 Se at 2.50 to 2.64 Å, where Zn had 4 Se at 2.44 Å (of which 1 Se is now 3.32 Å away), and lies 0.9 Å off the site. At a charge of −2, it has 2 Se at 2.42 to 2.84 Å and 1 Hg at 2.58 Å, where Zn had 4 Se at 2.44 Å (of which 2 Se are now 3.27 to 3.50 Å away), and lies 1.7 Å off the site, and one Se atom has moved 1.1 Å away from the defect's site.", "These energies put the crystal 15 meV per atom above its competing phases of other formulas, which is within the functional's error, so it is taken as level with them, which narrows the chemical potentials' range or fixes them.", "At a charge of −2 the defect can capture a hole from the valence-band top, which frees 1.23 eV. The atoms then move, by 6.2 amu^½ Å in mass-weighted distance, and give 0.36 eV to phonons, so the emission peaks at 0.87 eV. Of that relaxation, 0.08 eV is the correction for the cell's size, mostly for the ions' polarisation beyond it. The motion and its forces are only those within the cell. By the forces that set off that motion, the phonons' mean energy is 14 meV, and so the Huang–Rhys factor is 25. That makes the band 0.17 eV wide at half its height in the cold, and 0.32 eV at 300 K. The two states' parabolas cross 0.53 eV up, which is the classical barrier to capture without light. Any error in HSE06's gap passes into these energies. This capture is at the level (−1/−2), 1.23 eV above the valence-band top and 0.47 eV below the conduction-band bottom. That isn't among the levels above, since the state at a charge of −1 misses being stable by 0.11 eV where it comes nearest. In that state, with one unpaired electron and 52% of the atoms' spin on one Se, it has 2 Se at 2.45 to 2.74 Å and 1 Hg at 2.74 Å, where Zn had 4 Se at 2.44 Å (of which 2 Se are now 3.03 to 3.24 Å away), and lies 1.3 Å off the site, and one Se atom has moved 0.9 Å away from the defect's site. Stiff modes rule the phonons' mean energy, so the Huang–Rhys factor is a lower bound. In our tests in GaN, this method's emission peaks were 0.15 to 0.9 eV too low.", "That near the valence-band top, and at so high a charge, (+2/+1) may not lie in the gap at all, given the error of the correction for the cell's size.", "The level (+2/+1) lies inside r²SCAN's own valence band, and would leave the gap if it moved with that edge to HSE06's. The charge +1 is stable by only 0.11 eV, which is within this method's error, so it may not be stable at all. Only the nearest neighbours are listed, so longer bonds may be left out."]}, "run_times": {"this_property": ["Our DFT code, r²SCAN single point, 2 runs (16 atoms): 26 s (36 k-points) and 62 s (96 k-points) on 4 vCPUs (Intel Xeon).", "Our DFT code, r²SCAN single point with band energies (16 atoms, 36 k-points, bands at 72 k-points): 19 s on 16 vCPUs (AMD EPYC).", "Our DFT code, r²SCAN single point with band energies, 2 runs (16 atoms): 12 s (36 k-points, bands at 5 k-points) and 51 s (54 k-points, bands at 4 k-points) on 4 vCPUs.", "Our DFT code, HSE06 single point (16 atoms, 54 k-points): 4.9 min on 16 vCPUs (AMD EPYC).", "Our DFT code, r²SCAN DFPT Γ-point phonons, permittivity and Born charges with their ground state (16 atoms, 72 k-points, 150-point k-mesh for the density and further k-points of its own for the field's response): 16 min on 4 vCPUs (Intel Xeon 6975P-C).", "pydefect, finite-size charge corrections, 28 runs: 2 to 3 s each on 4 vCPUs (AMD EPYC), summing to 68 s.", "Its runs, timed or not, include those on the perfect crystal, and any on an element, but not those behind its hull of competing phases."]}}